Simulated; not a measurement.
{"formula": "C11H10Br2N4", "space_group": "C2/c", "property": "electric field gradients and quadrupole couplings", "method": {"name": "r²SCAN+rVV10", "program": "dft", "known_error": "In our tests on 74 crystals, 83 quadrupole couplings of various elements lay typically 10% from the measured ones, and within 25% four times in five, though small ones can be far off."}, "notes": ["The gradients are for atoms at rest. Vzz is the tensor's principal value of largest size. A coupling is the size of eQVzz/h, for the isotope's tabulated quadrupole moment Q (Stone, IAEA, INDC(NDS)-0833, 2021). A site's number counts its element's sites in the structure's order.", "Our tests had no ²H, and no ¹⁴N in a molecule. Where water or a CH₃, NH₃ or NH₄ group turns, a measured coupling is an average, and can be far smaller.", "The remaining notes are on the crystal's structure and ground state.", "In a crystal of molecules, the gap in r²SCAN+rVV10 was typically 35 to 45% narrower than by G₀W₀ in our tests."], "caution": "Some of these results are doubtful; see the notes after them.", "structure": {"cell": {"a": 26.564, "b": 3.938, "c": 11.923, "beta": 106.47}, "sites": [["C", "4e", 0, 0.2366, 0.25], ["C", "8f", 0.059, 0.0973, 0.9092], ["C", "8f", 0.0994, 0.1286, 0.8543], ["C", "8f", 0.1109, 0.3536, 0.0763], ["C", "8f", 0.1466, 0.2736, 0.9153], ["C", "8f", 0.1524, 0.3889, 0.0286], ["H", "8f", 0.0128, 0.0867, 0.0916], ["H", "8f", 0.033, 0.4015, 0.249], ["H", "8f", 0.0935, 0.0405, 0.7654], ["H", "8f", 0.1145, 0.4425, 0.1646], ["H", "8f", 0.1785, 0.2967, 0.8758], ["N", "8f", 0.0114, 0.0411, 0.3564], ["N", "8f", 0.0655, 0.2109, 0.019], ["Br", "8f", 0.2153, 0.4128, 0.621]], "relaxed_in": "r²SCAN+rVV10", "starting_structure": "a measured one from the Crystallography Open Database"}, "values": {"sites": {"C1": {"Vzz_1e21_V_per_m2": -2.92, "asymmetry": 0.74}, "C2": {"Vzz_1e21_V_per_m2": 2.3, "asymmetry": 0.72}, "C3": {"Vzz_1e21_V_per_m2": 1.6, "asymmetry": 0.32}, "C4": {"Vzz_1e21_V_per_m2": 2.56, "asymmetry": 0.59}, "C5": {"Vzz_1e21_V_per_m2": 3.34, "asymmetry": 0.13}, "C6": {"Vzz_1e21_V_per_m2": 3.05, "asymmetry": 0.85}, "H1": {"Vzz_1e21_V_per_m2": 2.81, "asymmetry": 0.26, "isotope": "2H", "quadrupole_coupling_size_MHz": 0.194, "highest_NQR_line_MHz": 0.158}, "H2": {"Vzz_1e21_V_per_m2": 2.64, "asymmetry": 0.06, "isotope": "2H", "quadrupole_coupling_size_MHz": 0.182, "highest_NQR_line_MHz": 0.14}, "H3": {"Vzz_1e21_V_per_m2": 2.9, "asymmetry": 0.09, "isotope": "2H", "quadrupole_coupling_size_MHz": 0.2, "highest_NQR_line_MHz": 0.155}, "H4": {"Vzz_1e21_V_per_m2": 2.8, "asymmetry": 0.08, "isotope": "2H", "quadrupole_coupling_size_MHz": 0.193, "highest_NQR_line_MHz": 0.149}, "H5": {"Vzz_1e21_V_per_m2": 2.81, "asymmetry": 0.05, "isotope": "2H", "quadrupole_coupling_size_MHz": 0.194, "highest_NQR_line_MHz": 0.148}, "N1": {"Vzz_1e21_V_per_m2": -8.63, "asymmetry": 0.38, "isotope": "14N", "quadrupole_coupling_size_MHz": 4.26, "highest_NQR_line_MHz": 3.6}, "N2": {"Vzz_1e21_V_per_m2": -7.77, "asymmetry": 0.11, "isotope": "14N", "quadrupole_coupling_size_MHz": 3.84, "highest_NQR_line_MHz": 2.99}, "Br": {"Vzz_1e21_V_per_m2": 75.8, "asymmetry": 0.02, "Vzz_axis": "towards a neighbouring C", "isotope": "79Br", "quadrupole_coupling_size_MHz": 566, "highest_NQR_line_MHz": 283}}}, "ground_state": {"method": "r²SCAN+rVV10", "program": "dft", "energy_above_hull_meV_per_atom": 301, "magnetic_order": "none"}, "notes_on_the_results": {"notes": ["Among the atoms of Br, Vzz lies along 2 different directions.", "By Löwdin's projections, Br's p orbital along the axis of Vzz holds 1.19 electrons, and the two across it 1.95 each on average. These counts move charge from anions to cations, so they compare only between sites with like neighbours, and to about 0.03 electron. In our tests such counts followed large changes of a gradient, but not always those of about 10%.", "Where the asymmetry is near 1, Vzz's sign and axis say little."]}, "run_times": {"this_property": ["r²SCAN+rVV10 single point with electric field gradients (54 atoms, 80 k-points): 20 s on 16 vCPUs (AMD EPYC).", "r²SCAN+rVV10 single point (54 atoms, 80 k-points): 32 s on 16 vCPUs (AMD EPYC).", "Together these used 14 vCPU-minutes."]}}